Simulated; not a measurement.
{"formula": "Cs2Cd3Te4", "space_group": "Ibam", "property": "band gap", "method": {"name": "HSE06, without phonons or spin–orbit coupling, but for the values that name the coupling", "program": "dft", "known_error": "In our tests on 150 semiconductors to which it gave 1 to 4 eV, HSE06 missed the measured gap by 0.3 eV on average, and was up to about 1 eV too narrow in ionic ones."}, "notes": ["The change that spin–orbit coupling makes to the gap is from HSE06 made self-consistent with it.", "HSE06's band edges weren't searched for again with the coupling, so its gap with that may really be narrower.", "In our tests on 16 gaps under 4 eV, HSE06 with the coupling was 0.2 eV narrower than measured on average, and it can be 1 eV narrower in an ionic crystal."], "caution": "The crystal's structure or ground state is in some doubt; see the notes after the results.", "structure": {"cell": {"a": 6.716, "b": 13.124, "c": 15.493}, "sites": [["Cs", "8j", 0.2309, 0.3779, 0], ["Cd", "4a", 0, 0, 0.25], ["Cd", "8g", 0, 0.2719, 0.25], ["Te", "16k", 0.2267, 0.8699, 0.3595]], "relaxed_in": "r²SCAN+rVV10", "starting_structure": "a measured one from the Crystallography Open Database"}, "values": {"band_gap_eV": 2.49, "gap_type": "direct", "valence_top_at": "Γ", "conduction_bottom_at": "Γ", "least_direct_gap_eV": 2.49, "band_gap_with_spin_orbit_eV": 2.24, "least_direct_gap_with_spin_orbit_eV": 2.24}, "measured": ["Measured: band gap 2.45 eV (direct).", "Measured: band gap 2.45 eV (single crystal, direct, undoped)."], "ground_state": {"method": "r²SCAN+rVV10", "program": "dft", "energy_above_hull_meV_per_atom": 0, "band_gap_eV": 2.17, "band_gap_with_spin_orbit_eV": 1.95, "magnetic_order": "none"}, "notes_on_the_results": {"notes": ["The remaining notes are on the crystal's structure and ground state.", "The ground state's band edges weren't searched for again with spin–orbit coupling, so its gap with that may be too wide."]}, "run_times": {"this_property": ["HSE06 single point with band energies (18 atoms, 24 k-points, bands at 2 k-points): 2.5 min on 32 vCPUs (Intel Xeon).", "HSE06 single point (18 atoms, 16 k-points): 54 s on 32 vCPUs (Intel Xeon).", "HSE06+SOC single point (18 atoms, 16 k-points): 1.8 min on 32 vCPUs (AMD EPYC).", "Together these used 2.8 vCPU-hours."]}}